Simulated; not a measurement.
{"fragment": "C2H4", "formula": "C2H4", "covered_by": "C*, 4 in the cell, or 3.9 a nm²", "face": "Ir(111)", "about": "Part of a network of reactions for the thermal atomic layer deposition of Ir on itself. The slab was cut from the crystal at rev-vdW-DF2's lattice (a = 3.859 Å), and is 11.1 Å thick, with its lowest 67% of atoms held. In rev-vdW-DF2's tests of this slab with Cl, CO and an adatom, a finer k-mesh than the energies' moved an energy of adsorption by up to 0.02 eV (1.0%), a wider cell (where the site was the same) by 0.05 eV (2.3%), and more held layers by 0.06 eV (2.9%), where the percentages are of those energies' mean size.", "method": "Plane-wave PAW DFT in our DFT code. rev-vdW-DF2 made the structures and vibrations, from starts that learned potentials proposed, and r²SCAN+rVV10, optB88-vdW and RPBE are single points on those structures. optB88-vdW is close kin to rev-vdW-DF2, so their agreement shows little. RPBE has no dispersion, so it binds large fragments too weakly, to the slab and to each other. A star marks what is adsorbed. Energies are electronic, with no zero-point energy unless they say so. PET-MAD ran with D3 dispersion. The slab is Ir96, with its lowest 64 atoms held, in a cell of 1.03 nm² by 27.5 Å, with a dipole correction. Its k-mesh is 2×2 shifted for structures and 3×3 shifted for energies, which are extrapolated from a Gaussian smearing of 0.2 eV. Each energy had a search for lower electronic states. rev-vdW-DF2's also tested for a magnet, and the other methods have spin only where it found one. In a bond or a structure the slab's atoms are marked (s) and the layer's (l), and z is from the slab's highest atom under the layer alone. Atoms count as bonded within 1.22 times the sum of their covalent radii plus 0.1 Å, and hollows of different stacking aren't told apart. Wavenumbers are with the slab held still, so by the reduced mass the stretch of a bond to one of its atoms is too low, by up to about half where that atom is much the lighter. The layer is held still too, so the stretch of a heavy atom's bond to one of its light atoms can be several times too low. The layer's copies are spectators, and whatever the equation names is added to them. Every structure has that same count, which stay whole on the slab but are arranged anew, and its energy is taken against the layer alone, as its own search arranged it, which needn't be the lowest way. What is added can squeeze the spectators into the rest of a small cell, which can cost more than on a wide face at this coverage. Only a metal atom that is added, bare or in a complex, may bond to spectators, and not if one of its ligands is their like. Any other bond to one counts as another species, and so as another step. Whether such a layer would form, or last at a process's temperature, isn't tested here.", "the_layer_alone_in_rev-vdW-DF2": {"copies_by_their_bonds": {"C to 3 Ir": 4}}, "known_errors": ["Against 9 binding energies of H, O and small molecules on Ru, Rh and Ir, derived from measurements, the mean absolute error was 0.33 eV (29% of the mean size) in rev-vdW-DF2, 0.49 (43%) in r²SCAN+rVV10, 0.33 (29%) in optB88-vdW and 0.29 (25%) in RPBE. In rev-vdW-DF2, all of them were too strong. RPBE's error is mostly that of NH₃ and two alkanes, which it binds too weakly or not at all. In rev-vdW-DF2, 7 differences between them of over 0.2 eV (0.61 on average) were 25% off, and 100% had the right sign. So rev-vdW-DF2 missed our pass mark (0.2 eV and 25%, with differences under 50% off and 85% right in sign). Trends between faces are barely tested. No measured case had a halogen, a precursor or a large ligand, or was on Mo or a compound.", "That check is of clean faces. Among spectators only two values were checked, water's binding among O on Ru and CO's barrier to burning among O on Rh (with 0.44 of a layer, against the measured 0.5), and the mean absolute error was 0.18 eV (20% of the mean size) in rev-vdW-DF2, 0.33 (37%) in r²SCAN+rVV10, 0.18 (21%) in optB88-vdW and 0.27 (30%) in RPBE. These are too few for a pass.", "A lower arrangement may exist. A fragment that is no step's reactant has seldom had such a start.", "Of 161 random states and tops on covered faces, a search twice as long from another seed found one lower by over 0.1 eV for 29 (18%), by 1.12 eV at most, and only a higher one for 25. It found one for 1 of the 2 that had none.", "In 14 random cases with no spin in the narrower cells, VASP's r²SCAN+rVV10 gave the saddles' heights over their two ends within 0.008 eV of this program's on average (1.0% of their mean size), and 0.04 eV at worst."], "search": "The learned potential PET-MAD relaxed 56 starts, and then 32 changes to the lowest. Another learned potential relaxed the lowest again. DFT relaxed 5 of the proposed structures.", "reaction": "C2H4(g) → C2H4*", "its_energy_eV": {"covered": {"rev-vdW-DF2": -1.14, "r²SCAN+rVV10": -1.34, "optB88-vdW": -1.12, "RPBE": -0.3, "range": "1.04 eV, 107% of their mean size (0.22 eV without RPBE)", "signs": "agree"}, "clean": {"rev-vdW-DF2": -1.39, "r²SCAN+rVV10": -1.6, "optB88-vdW": -1.35, "RPBE": -0.61}}, "rise_from_the_clean_face_eV": {"rev-vdW-DF2": 0.24, "r²SCAN+rVV10": 0.26, "optB88-vdW": 0.23, "RPBE": 0.31, "range": "0.08 eV, 31% of their mean size (0.03 eV without RPBE)", "signs": "agree"}, "in_rev-vdW-DF2": {"bonded": "C to 1 Ir (×2)", "bonded_on_the_clean_face": "C to 1 Ir (×2)", "bonds_to_the_slab_Å": {"C1–Ir(s)": [2.16], "C4–Ir(s)": [2.15]}, "own_bonds_Å": {"C1–H2": 1.1, "C1–H3": 1.1, "C1–C4": 1.49, "C4–H5": 1.1, "C4–H6": 1.1}, "bader_charge_e": -0.07, "bader_charges_e": {"C1": -0.1, "H2": 0.03, "H3": 0.04, "C4": -0.11, "H5": 0.03, "H6": 0.04}, "work_function_eV": {"the_layer_alone": 5.92, "with_it": 5.56}, "wavenumbers_cm-1": "152 180 184 423 523 647 762 922 979 1030 1047 1173 1385 1407 2964 2972 3026 3047", "to_the_nearest_spectators_Å": ["H6–C(l) 2.73", "H5–C(l) 3.26", "H3–C(l) 3.29"], "structure_Å": "C1 0.00 0.00 2.11; H2 0.45 -0.90 2.54; H3 0.45 0.91 2.53; C4 -1.49 0.00 2.09; H5 -1.95 -0.90 2.51; H6 -1.95 0.91 2.50; Ir(s) 0.60 0.01 0.03; Ir(s) -2.04 0.02 0.01; C(l) -2.06 3.19 1.01; C(l) -4.80 -1.54 1.04; C(l) 3.36 1.60 1.14"}, "run_times": ["a search for a fragment's layers with the learned potential PET-MAD (116 atoms): 1,825 s on 16 vCPUs (AMD EPYC).", "anneals by molecular dynamics, and relaxations with a learned potential, and not DFT (100 atoms): 67 s on one shared H100.", "relaxations with a learned potential, and not DFT, 2 runs (100 to 106 atoms): 1 s each on one shared H100.", "rev-vdW-DF2 relaxation of a slab in our DFT code, 10 runs (100 to 106 atoms): 61 to 272 s each on 16 vCPUs (AMD EPYC, Intel Xeon).", "rev-vdW-DF2 single point on a slab in our DFT code, with a search for lower electronic states, 3 runs (100 to 106 atoms): 84 to 453 s each on 16 vCPUs (AMD EPYC).", "a search for a fragment's poses with the learned potential PET-MAD (102 atoms): 135 s on 16 vCPUs (AMD EPYC).", "a search for a fragment's poses among spectators with the learned potential PET-MAD (106 atoms): 188 s on 16 vCPUs (Intel Xeon).", "r²SCAN+rVV10 single point on a slab in our DFT code, with a search for lower electronic states, 2 runs (100 to 106 atoms): 222 to 287 s each on 16 vCPUs (AMD EPYC).", "optB88-vdW single point on a slab in our DFT code, with a search for lower electronic states, 2 runs (100 to 106 atoms): 59 to 95 s each on 16 vCPUs (AMD EPYC, Intel Xeon).", "RPBE single point on a slab in our DFT code, with a search for lower electronic states, 2 runs (100 to 106 atoms): 48 to 78 s each on 16 vCPUs (AMD EPYC).", "rev-vdW-DF2 force constants of an adsorbate by finite differences in our DFT code (106 atoms): 930 s on 16 vCPUs (AMD EPYC)."]}